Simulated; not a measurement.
{"material": "amorphous SiO₂/largely crystalline HfO₂ with an oxide layer of Cs, at 3.6×10¹⁴ cations/cm²", "family": "thinner and thicker dipole layers between amorphous silica and largely crystalline hafnia", "design": {"dopant": "Cs", "codopant": null, "share": 50, "cations": 4}, "added_cations_1e14_per_cm2": {"Cs": 3.63}, "method": "Learned potentials made this structure. NEP89 quenched the two films, and PET-MAD relaxed them, and then, with every mass set to 25 u, melted the middle of the stack at 5000 K, held it at 3200 K for 4.5 ps, cooled it to 1400 K in 9 ps and then to 100 K, and relaxed it. r²SCAN at 500 eV (PAW, Γ point, dipole correction) then relaxed it for up to 12 steps, towards 0.12 eV/Å. Atoms tagged 0 stayed where the potentials put them, and those tagged 2 moved as one body. The undoped stacks' and crystalline oxides' values were calculated beforehand in the DFT code, with the same PAW files. A threshold shift is the vacuum step of a blank, which is the same stack with a layer of HfO₂, less this stack's. The blank's layer has as many cations as this one. What HSE06 adds to the blank is taken from a blank with eight. No cell was tested for whether bonds still join the silica to the hafnia.", "check_against_measurements": "At this dose the method failed its check. With La, Al and Y, mean shifts from the blank were 0.165 V off, where predicting no shift gives 0.166, though the three came out in the measured order. From the stack with no layer, which wasn't the check's zero, they were 0.05 V off. The measured values were interpolated or scaled from other doses, and the other elements and quantities are unchecked at this one. No measured shift was compared for Cs.", "limits": "There is no silicon channel, gate metal or fixed charge, and the layer was put at the interface by hand. The potentials have no explicit long-range electrostatics. PET-MAD's energies favour large dipoles more than r²SCAN's do, so it probably exaggerates differences between layers. The slab's free faces can set its gap. The melt's height is fixed by an assumed volume for each oxide, which the added thickness mostly repeats.", "note": "This is one small glass. Its step scatters from glass to glass by 0.6 to 1.2 V, depending on the layer, so only the mean of many is a prediction. A state's shares are as the DFT code divides it among the atoms, and another division would give other shares.", "zero_of_the_shifts": "The blank only adds HfO₂ to HfO₂, which should shift nothing, yet its vacuum step lies 0.21 ± 0.05 V from that of the stack with no layer, for an unknown cause. So the zero of these shifts is unsure by about that much, and those from the blank were mostly more negative than the measured ones.", "threshold_shift_of_all_cells_V": {"mean": -1.535, "standard_error": 0.116, "cells": 126, "mean_from_the_stack_with_no_layer": -1.317}, "r2SCAN": {"vacuum_step_hafnia_less_silica_eV": -2.844, "slab_gap_eV": 2.126, "highest_filled_state_shares": {"Si": 0.04, "O": 0.95, "Hf": 0.0, "Cs": 0.02}, "lowest_empty_state_shares": {"Si": 0.0, "O": 0.5, "Hf": 0.49, "Cs": 0.01}, "threshold_shift_V": 1.683, "largest_force_left_eV_per_angstrom": 0.094, "dopants": {"Cs": {"effective_coordination_number": 5.84, "oxygen_bond_angstrom": 3.044, "share_of_its_oxygens_on_Si": 0.77, "share_of_its_oxygens_on_Hf": 0.27}}, "Si_O_Si_bridges": 45, "oxygens_on_one_Si": 6, "O_O_bonds": 0}, "structure_from_the_learned_potentials": {"cell_angstrom": [10.5, 10.5, 29.0], "elements": "Si Si O O Si O O Si O Si Si Si O O O O Si Si O O O O Si O O O O O Si O Si O O O O O Si O Si O Si O O O O O O O O O Si O Si Si Si Si O Si O O O O O Si Si O O O O O O Si O Hf O Hf O O O O O O O O O Hf O Hf Hf O O O O O O Hf Hf O Hf Hf O O O O O O Hf Hf O Hf Hf Hf O O Hf O Hf O O Hf O Hf O O Hf Hf O Hf O O O O O O Hf O O O O Hf O Hf O O Cs O Cs Cs O Cs", "tags": "011000010001101000101101010110100101011010111000000101110001111011010101222121111121211212211212111121122221112122212222222212112221112211221111111111", "positions_angstrom": [[4.136, 7.156, 6.581], [5.441, 10.05, 14.203], [7.722, 1.855, 10.798], [8.192, 3.64, 8.899], [0.783, 10.255, 6.233], [3.46, 0.611, 9.265], [5.888, 6.121, 8.799], [3.876, 6.477, 11.896], [10.328, 5.417, 8.178], [1.398, 2.364, 6.726], [1.23, 7.497, 6.152], [6.034, 7.083, 14.042], [8.163, 9.455, 10.813], [1.045, 3.868, 6.302], [2.15, 3.352, 9.929], [9.166, 0.664, 9.098], [3.33, 0.616, 7.657], [4.938, 7.411, 9.196], [4.734, 6.493, 13.262], [4.761, 0.127, 7.118], [5.482, 0.671, 13.007], [7.215, 6.034, 13.658], [5.347, 4.935, 7.777], [3.192, 0.48, 11.895], [4.253, 4.158, 8.686], [5.85, 6.993, 15.657], [7.31, 9.97, 7.334], [1.235, 6.581, 10.198], [9.076, 8.133, 10.902], [4.71, 5.647, 6.462], [8.456, 3.268, 10.441], [0.608, 2.029, 8.107], [0.932, 1.259, 5.597], [1.16, 0.999, 10.371], [3.703, 7.352, 8.14], [3.707, 5.015, 11.233], [5.804, 9.42, 7.402], [4.52, 2.558, 10.992], [8.418, 5.593, 12.568], [8.168, 1.87, 6.952], [0.843, 2.415, 9.671], [9.794, 10.191, 6.829], [9.644, 0.657, 12.02], [2.162, 9.06, 10.442], [2.469, 7.199, 12.324], [0.265, 6.257, 5.708], [1.03, 7.616, 7.781], [5.348, 8.243, 6.334], [2.071, 10.156, 7.251], [5.714, 8.797, 8.906], [7.937, 3.423, 7.326], [10.108, 3.132, 10.437], [8.584, 0.428, 7.576], [2.506, 0.132, 10.488], [3.714, 3.747, 10.196], [1.466, 7.828, 11.226], [6.418, 3.913, 7.149], [10.377, 4.962, 6.615], [2.784, 7.264, 5.724], [4.564, 7.4, 10.756], [0.007, 8.321, 11.742], [7.95, 4.383, 11.51], [9.678, 5.137, 13.369], [0.256, 6.779, 8.946], [4.24, 1.646, 12.389], [6.264, 8.685, 13.733], [2.973, 2.084, 7.028], [9.47, 7.634, 9.408], [0.846, 8.879, 5.382], [8.328, 6.954, 11.664], [8.918, 4.305, 6.371], [8.733, 0.524, 10.743], [3.482, 0.32, 23.554], [10.101, 7.318, 22.091], [5.968, 2.069, 21.791], [8.679, 5.468, 19.418], [5.965, 5.568, 21.798], [4.404, 7.468, 19.828], [9.947, 1.779, 17.88], [9.792, 3.788, 19.942], [4.801, 5.503, 17.928], [9.732, 9.014, 17.888], [0.716, 9.066, 21.798], [9.696, 5.915, 17.774], [0.714, 5.569, 21.804], [0.57, 7.255, 18.054], [3.933, 9.566, 14.603], [2.188, 2.069, 23.183], [6.129, 0.328, 17.571], [8.73, 3.817, 23.559], [8.691, 2.074, 21.595], [4.203, 9.558, 17.615], [9.853, 0.261, 19.982], [3.444, 2.075, 21.599], [7.41, 0.293, 19.269], [10.101, 3.818, 22.088], [3.655, 1.908, 19.508], [1.703, 8.823, 18.838], [0.477, 0.155, 18.193], [8.651, 2.036, 19.377], [5.966, 9.067, 21.795], [6.881, 8.895, 17.736], [2.154, 0.77, 19.216], [3.442, 9.066, 21.602], [3.479, 3.818, 23.557], [8.688, 5.567, 21.602], [2.187, 5.567, 23.188], [3.449, 9.241, 19.491], [6.157, 0.182, 15.565], [8.356, 8.938, 19.383], [2.187, 9.067, 23.186], [2.787, 9.206, 16.157], [8.73, 0.321, 23.549], [8.728, 7.318, 23.561], [7.436, 9.066, 23.183], [9.878, 7.29, 19.955], [10.104, 0.318, 22.082], [6.289, 3.817, 23.609], [3.439, 5.567, 21.601], [7.438, 2.069, 23.179], [3.479, 7.317, 23.556], [4.854, 0.319, 22.084], [6.291, 0.32, 23.609], [1.039, 3.816, 23.615], [3.564, 5.673, 19.489], [7.436, 5.567, 23.186], [7.26, 3.738, 19.742], [6.073, 3.71, 18.23], [1.041, 0.319, 23.609], [1.038, 7.32, 23.618], [6.288, 7.319, 23.611], [1.436, 0.052, 16.399], [4.73, 0.32, 19.96], [4.726, 2.046, 17.844], [4.85, 3.818, 22.083], [8.69, 9.064, 21.601], [4.416, 3.811, 19.863], [1.65, 7.623, 16.37], [0.716, 2.07, 21.795], [4.851, 7.316, 22.085], [7.237, 2.173, 17.597], [6.271, 6.91, 17.581], [7.335, 7.092, 19.41], [1.844, 5.846, 18.769], [0.94, 2.612, 13.046], [3.745, 2.587, 13.537], [6.306, 3.284, 14.435], [9.316, 9.476, 14.324], [7.298, 5.184, 17.539], [10.158, 4.015, 15.935]]}, "structure_after_r2SCAN": {"cell_angstrom": [10.5, 10.5, 29.0], "elements": "Si Si O O Si O O Si O Si Si Si O O O O Si Si O O O O Si O O O O O Si O Si O O O O O Si O Si O Si O O O O O O O O O Si O Si Si Si Si O Si O O O O O Si Si O O O O O O Si O Hf O Hf O O O O O O O O O Hf O Hf Hf O O O O O O Hf Hf O Hf Hf O O O O O O Hf Hf O Hf Hf Hf O O Hf O Hf O O Hf O Hf O O Hf Hf O Hf O O O O O O Hf O O O O Hf O Hf O O Cs O Cs Cs O Cs", "tags": "011000010001101000101101010110100101011010111000000101110001111011010101222121111121211212211212111121122221112122212222222212112221112211221111111111", "positions_angstrom": [[4.136, 7.156, 6.581], [5.487, 9.921, 13.924], [7.726, 1.884, 10.798], [8.192, 3.64, 8.899], [0.783, 10.255, 6.233], [3.46, 0.611, 9.265], [5.888, 6.121, 8.799], [3.852, 6.434, 11.869], [10.328, 5.417, 8.178], [1.398, 2.364, 6.726], [1.23, 7.497, 6.152], [6.063, 6.994, 13.93], [8.187, 9.498, 10.823], [1.045, 3.868, 6.302], [2.164, 3.291, 9.934], [9.166, 0.664, 9.098], [3.33, 0.616, 7.657], [4.938, 7.411, 9.196], [4.747, 6.399, 13.204], [4.761, 0.127, 7.118], [5.557, 0.492, 12.695], [7.255, 5.94, 13.62], [5.347, 4.935, 7.777], [3.133, 0.551, 11.875], [4.253, 4.158, 8.686], [5.828, 7.03, 15.531], [7.31, 9.97, 7.334], [1.231, 6.571, 10.197], [9.069, 8.16, 10.874], [4.71, 5.647, 6.462], [8.484, 3.276, 10.422], [0.608, 2.029, 8.107], [0.932, 1.259, 5.597], [1.117, 0.948, 10.343], [3.703, 7.352, 8.14], [3.66, 4.973, 11.222], [5.804, 9.42, 7.402], [4.564, 2.544, 10.936], [8.456, 5.644, 12.485], [8.168, 1.87, 6.952], [0.843, 2.384, 9.666], [9.794, 10.191, 6.829], [9.623, 0.739, 12.061], [2.184, 9.043, 10.471], [2.455, 7.16, 12.33], [0.265, 6.257, 5.708], [1.03, 7.616, 7.781], [5.348, 8.243, 6.334], [2.071, 10.156, 7.251], [5.714, 8.797, 8.906], [7.937, 3.423, 7.326], [10.126, 3.125, 10.431], [8.584, 0.428, 7.576], [2.487, 0.123, 10.471], [3.718, 3.72, 10.171], [1.464, 7.81, 11.229], [6.418, 3.913, 7.149], [10.377, 4.962, 6.615], [2.784, 7.264, 5.724], [4.542, 7.375, 10.749], [-0.0, 8.315, 11.72], [7.986, 4.409, 11.474], [9.797, 5.296, 13.2], [0.256, 6.779, 8.946], [4.331, 1.587, 12.297], [6.338, 8.564, 13.518], [2.973, 2.084, 7.028], [9.468, 7.639, 9.396], [0.846, 8.879, 5.382], [8.256, 7.012, 11.624], [8.918, 4.305, 6.371], [8.751, 0.56, 10.755], [3.414, 0.272, 23.223], [10.034, 7.27, 21.76], [5.9, 2.021, 21.46], [8.613, 5.447, 19.086], [5.897, 5.52, 21.467], [4.37, 7.41, 19.44], [9.894, 1.705, 17.547], [9.742, 3.756, 19.614], [4.689, 5.407, 17.606], [9.671, 8.968, 17.552], [0.648, 9.018, 21.468], [9.638, 5.892, 17.449], [0.646, 5.521, 21.473], [0.523, 7.213, 17.728], [3.97, 9.453, 14.281], [2.121, 2.021, 22.852], [6.088, 0.315, 17.274], [8.662, 3.769, 23.228], [8.623, 2.026, 21.264], [4.135, 9.473, 17.292], [9.803, 0.209, 19.655], [3.376, 2.027, 21.268], [7.355, 0.3, 18.981], [10.033, 3.77, 21.757], [3.586, 1.864, 19.18], [1.589, 8.759, 18.627], [0.433, 0.088, 17.857], [8.601, 1.999, 19.038], [5.898, 9.019, 21.464], [6.8, 8.885, 17.54], [2.115, 0.695, 18.868], [3.374, 9.018, 21.271], [3.412, 3.77, 23.226], [8.62, 5.519, 21.272], [2.12, 5.519, 22.856], [3.366, 9.202, 19.153], [6.163, 0.086, 15.288], [8.31, 8.926, 19.073], [2.119, 9.019, 22.855], [2.78, 9.145, 15.8], [8.662, 0.273, 23.218], [8.661, 7.27, 23.23], [7.369, 9.018, 22.852], [9.828, 7.248, 19.636], [10.037, 0.27, 21.751], [6.221, 3.769, 23.278], [3.371, 5.519, 21.27], [7.37, 2.021, 22.848], [3.411, 7.269, 23.225], [4.786, 0.271, 21.754], [6.223, 0.272, 23.278], [0.971, 3.768, 23.284], [3.48, 5.609, 19.157], [7.368, 5.519, 22.855], [7.194, 3.666, 19.423], [6.016, 3.674, 17.904], [0.974, 0.271, 23.278], [0.971, 7.272, 23.288], [6.22, 7.271, 23.28], [1.439, -0.005, 16.094], [4.653, 0.272, 19.639], [4.692, 1.968, 17.552], [4.783, 3.77, 21.752], [8.623, 9.016, 21.27], [4.366, 3.757, 19.551], [1.638, 7.585, 16.084], [0.649, 2.022, 21.464], [4.783, 7.268, 21.754], [7.204, 2.157, 17.25], [6.108, 6.925, 17.455], [7.291, 7.085, 19.193], [1.761, 5.78, 18.463], [1.206, 2.792, 12.968], [4.045, 2.472, 13.555], [6.838, 2.9, 13.916], [9.329, 9.413, 14.225], [7.208, 5.226, 17.354], [9.913, 3.952, 15.657]]}, "run_times": ["melt and quench of 2 cells with the learned potential PET-MAD, 64 runs (150 atoms): 2,106 to 4,467 s each on 4 vCPUs (AMD EPYC, Intel Xeon).", "r²SCAN relaxation, 127 runs (150 atoms): 109 to 1,030 s each on 16 vCPUs (AMD EPYC, Intel Xeon).", "HSE06 single point, 4 runs (150 atoms): 405 to 669 s each on 16 vCPUs (AMD EPYC, Intel Xeon)."]}